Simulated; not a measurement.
{"formula": "Ba2TiS4", "space_group": "I4/mmm", "property": "Bader charges", "method": {"name": "r²SCAN+rVV10, with Bader's analysis of the density", "program": "our DFT code", "known_error": "In our tests on over 100 crystals, our DFT code's and VASP's mean charges of an element differed by 0.01 e in the median, and by about 0.3 e at most, in perchlorates, where our DFT code's match a calculation with all the electrons."}, "notes": ["Sites are numbered by element in the order of the structure's list, and are given only where an element's atoms differ by 0.05 e or more.", "A Bader charge is not an oxidation state: in a salt it's usually smaller, and in an alloy it also counts how the atoms share the space.", "Our own script averages the atoms' charges, and gives any maximum of the density on a bond between two like atoms of a non-metal or metalloid to those atoms."], "caution": "The crystal's structure or ground state is in some doubt; see the notes after the results.", "structure": {"cell": {"a": 4.749, "c": 15.67}, "sites": [["Ba", "4e", 0, 0, 0.3576], ["Ti", "2a", 0, 0, 0], ["S", "4c", 0, 0.5, 0], ["S", "4e", 0, 0, 0.1591]], "relaxed_in": "r²SCAN+rVV10", "starting_structure": "a calculated one from the Alexandria database"}, "values": {"mean_charges_e": {"Ba": 1.5, "Ti": 1.88, "S": -1.22}, "charges_of_unlike_sites_e": {"S1": -1.15, "S2": -1.29}, "mean_basin_volumes_Å3": {"Ba": 26.3, "Ti": 8.7, "S": 28.8}}, "ground_state": {"method": "r²SCAN+rVV10", "program": "our DFT code", "energy_above_hull_meV_per_atom": 18, "magnetic_order": "none"}, "notes_on_the_results": {"notes": ["The remaining notes are on the crystal's structure and ground state.", "The crystal lies 18 meV per atom above another structure of this formula, a measured one (COD 1530516) in space group Pnma.", "In r²SCAN+rVV10, a gap as narrow as this crystal's is often half the real one, or less."]}, "run_times": {"this_property": ["Our DFT code, r²SCAN+rVV10 single point with Bader charges (7 atoms, 243 k-points): 10 s on 4 vCPUs (AMD EPYC)."]}}